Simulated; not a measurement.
{"formula": "Rb2AgAsS4", "space_group": "P-1", "property": "surface energy and band edges", "of": {"face": "(0 0 1)", "termination": "Ag, with 2 S at 0.33 Å beneath it as cut"}, "method": {"name": "r²SCAN+rVV10 on a slab, with HSE06 for the band edges that are marked so", "program": "dft", "known_error": "In our tests on ten faces, ionisation energies were on average 0.4 eV off in HSE06 and 0.8 in r²SCAN, and up to 1.1 and 1.7 too low (MgO), and seven faces' affinities 0.3 and 0.4 eV off on average, and up to 0.9 and 1.2; the surface energy is untested."}, "notes": ["The cut breaks 9.2 Ag–S (2.57 to 2.91 Å) and 9.2 Rb–S (3.47 to 3.78 Å) bonds per nm², for the two new faces together.", "The slab is bare and stoichiometric. A learned potential (PET-OMat) chose its cut and starting positions, from which r²SCAN+rVV10 relaxed it, with its middle held. A reconstruction may have been missed.", "The remaining notes are on the crystal's structure and ground state.", "r²SCAN+rVV10 puts Cu's and Ag's filled d levels too high, so such a compound's gap is typically 0.6 to 1.1 eV too narrow, and can close."], "caution": "Some of these results are doubtful; see the notes after them.", "values": {"surface_energy_J_per_m2": 0.39, "ionisation_energy_eV": 4.67, "electron_affinity_eV": 2.79, "ionisation_energy_hse06_eV": 5.13, "electron_affinity_hse06_eV": 2.45, "gap_at_face_eV": 1.88, "tensile_surface_stress_averaged_over_directions_N_per_m": 0.4, "outer_atoms_move_out_from_slab_middle_A": {"Ag": -0.93}}, "structure": {"cell": {"a": 6.708, "b": 6.953, "c": 10.945, "alpha": 94.98, "beta": 108.74, "gamma": 111.09}, "sites": [["Rb", "2i", 0.0578, 0.0174, 0.306], ["Rb", "2i", 0.3472, 0.7324, 0.1023], ["Ag", "2i", 0.3017, 0.5985, 0.4159], ["As", "2i", 0.3629, 0.6442, 0.7357], ["S", "2i", 0.055, 0.5637, 0.785], ["S", "2i", 0.3295, 0.224, 0.086], ["S", "2i", 0.3311, 0.3549, 0.6188], ["S", "2i", 0.3759, 0.877, 0.614]], "relaxed_in": "r²SCAN+rVV10", "starting_structure": "a calculated one from the Open Quantum Materials Database", "slab": {"atoms": 48, "thickness_A": 30.3, "surface_cell": {"a": 6.71, "b": 6.95, "gamma": 111.1}}}, "ground_state": {"method": "r²SCAN+rVV10", "program": "dft", "energy_above_hull_meV_per_atom": 0, "magnetic_order": "none"}, "notes_on_the_results": {"notes": ["Relaxing moves Rb atoms by up to 1.4 Å, so the values are of a face that has rearranged, and may no longer end as it was cut.", "Another cut of this face gives 0.25 J/m²."]}, "run_times": {"this_property": ["The learned potential PET-OMat, first guess at the structure, which DFT may not use (16 atoms): 15 s on 4 vCPUs (AMD EPYC).", "The learned potential PET-OMat, screening and relaxations of candidate slabs, 3 runs (at most 128 atoms): from 42 s (1 face) to 9.6 min (18 faces) on 16 vCPUs (AMD EPYC), summing to 11 min.", "r²SCAN+rVV10 relaxation in a fixed cell, 8 runs (cell with vacuum): from 22 s (48 atoms, 6 k-points, 5 steps) to 68 s (48 atoms, 9 k-points, 6 steps) on 16 vCPUs, summing to 4.4 min.", "r²SCAN+rVV10 single point, 12 runs (cell with vacuum): from 7 s (32 atoms, 4 k-points) to 23 s (32 atoms, 9 k-points) on 16 vCPUs, summing to 3.2 min.", "r²SCAN+rVV10 single point, 3 runs (16 atoms): from 7 s (24 k-points) to 10 s (3×3×3 k-mesh) on 4 vCPUs (AMD EPYC), summing to 27 s.", "r²SCAN+rVV10 single point with band energies, 4 runs (48 atoms, cell with vacuum): from 41 s (6 k-points, bands at 17 k-points) to 66 s (9 k-points, bands at 20 k-points) on 16 vCPUs (Intel Xeon), summing to 3.4 min.", "r²SCAN+rVV10 single point with band energies, 2 runs (16 atoms, bands at 1 k-point): 6 s (18 k-points) and 10 s (24 k-points) on 4 vCPUs (AMD EPYC).", "HSE06 single point with band energies (16 atoms, 24 k-points, bands at 1 k-point): 17 s on 32 vCPUs (AMD EPYC).", "HSE06 single point, 4 runs (32 atoms, 4 k-points, cell with vacuum): 31 to 74 s each on 16 vCPUs, summing to 3.2 min.", "Together these used 6.9 vCPU-hours.", "These runs were for 4 cuts of its faces together."]}}